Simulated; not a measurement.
{"formula": "ErNi3Al9", "space_group": "R32", "property": "optical response and colour of a metal", "method": {"name": "r²SCAN", "program": "our DFT code", "known_error": "In our tests on 21 metals, its reflectance near 633 nm missed the measured one by 4 percentage points in the median, but by 19 to 28 in copper, TiN and AuAl₂, and in an earlier test by 38 in VN."}, "notes": ["The spectrum is that of independent particles, without local fields or spin–orbit coupling. The free electrons' damping isn't calculated, but taken as 0.1 eV. The transitions between bands are smeared by 0.1 eV, and their lifetimes, which would smooth peaks and dips, are left out.", "A reflectance is a flat surface's at normal incidence, and the colour is that of its mirror reflection in daylight. They and ε are means over polarisations. The film is free-standing and has that mean ε, and the sunlight is AM1.5G. The sphere is far smaller than the wavelength, and a value for a range is a mean over photon energy.", "The 4f electrons of Er are held in the core, so every transition from or to them is missing.", "The lowest plasmon is taken as the first energy at which ε₁ rises through zero with an ε₂ under 2, or under 5 if that zero is sharp. The strongest peak of energy loss can lie far higher. Over 8 eV ε₁ often grazes zero, so the plasmon can be many eV wide, and another zero could have counted. Its energy hasn't been tested against measurement.", "The remaining notes are on the crystal's structure and ground state.", "Er is calculated as trivalent, with its 4f electrons held in the core, so their moment and levels are left out. Its PAW file is pslibrary's, regenerated with an added f projector that was set by agreement with VASP."], "structure": {"cell": {"a": 7.23, "c": 27.18}, "sites": [["Er", "6c", 0, 0, 0.1668], ["Ni", "18f", 0, 0.34, 0.5817], ["Al", "6c", 0, 0, 0.0522], ["Al", "6c", 0, 0, 0.2815], ["Al", "6c", 0, 0, 0.3873], ["Al", "9d", 0.3342, 0, 0], ["Al", "9e", 0.2091, 0, 0.5], ["Al", "18f", 0, 0.67, 0.4328]], "relaxed_in": "r²SCAN", "starting_structure": "a measured one from the Crystallography Open Database"}, "values": {"unscreened_plasma_energy_of_free_electrons_eV": 3.43, "least_unscreened_plasma_energy_over_polarisations_eV": 3.22, "polarisation_of_plasmon_and_onset": "none, as they are those of the mean ε", "lowest_plasmon_eV": 16.37, "interband_onset_eV": null, "reflectance_percent": {"450 nm": 56, "550 nm": 51, "633 nm": 50, "650 nm": 50}, "permittivity_at_633_nm": {"ε1": 11, "ε2": 21}, "interband_ε2": {"0.5 eV": 25, "0.75 eV": 13, "1 eV": 17, "1.25 eV": 20, "1.5 eV": 23, "2 eV": 21, "3 eV": 25, "5 eV": 8.4}, "colour_CIELAB": {"L*": 77, "a*": 0, "b*": -4, "C*": 4}, "sunlight_absorbed_by_an_opaque_piece_percent": 48, "daylight_through_a_10_nm_film_percent": 18, "width_of_hyperbolic_range_eV": 0.0, "absorption_of_a_small_sphere_in_water_um2_per_um3": {"400 to 700 nm": 8.8, "700 to 1350 nm": 4.1}, "mean_interband_ε2_from_800_to_2500_nm": 18}, "ground_state": {"method": "r²SCAN", "program": "our DFT code", "energy_above_hull_meV_per_atom": 0, "magnetic_order_without_4f_moments": "none"}, "notes_on_the_results": {"notes": ["The free electrons' plasma energy is 3.43 eV (3.5 across c and 3.2 along c). The mean ε₁ first rises through zero at 0.75 eV, but with an ε₂ of 16 that is too damped to count as a plasmon. The lowest zero that is sharp, or has little loss, is the plasmon at 16.37 eV.", "Up to 8 eV, the mean ε₂ of the transitions between bands has a local peak of 27 at 2.6 eV. It is already over 1 at 0.3 eV, the lowest energy that is looked at, so no onset is given. A clear window, in which it stays under 1 just above the plasmon, is looked for only where the plasmon lies under 5 eV.", "At 633 nm, depending on the polarisation, it reflects 48% across c and 53% along c, a contrast of 5 points.", "Between 0.5 and 5 eV, a small sphere of it in water absorbs with its most prominent peak at 0.75 eV, where its cross-section for each volume is 4.6 μm² per μm³ and ε is 3.5 + 13i for the polarisation that absorbs most. By 5 eV that cross-section has risen further, to 56. The sphere's plasmon needs ε₁ near −3.5 and a small ε₂.", "From 2.88 eV to 3.11 eV, ε₁ is negative for one polarisation and positive for another, and that is the widest of several such stretches. But to count as hyperbolic it has to be larger in size than ε₂ in both, and no such range is 0.05 eV wide. Within that stretch it comes nearest at 2.99 eV, where ε is 1.7 + 25i across c and −1.7 + 25i along c."]}, "run_times": {"this_property": ["Our DFT code, r²SCAN single point with independent-particle optics (26 atoms, 196 k-points, 163 empty bands): 45 min on 16 vCPUs (AMD EPYC)."]}}